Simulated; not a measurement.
{"formula": "BaZn3ScGaO7", "space_group": "P6_3mc", "property": "point defect", "of": {"defect": "O vacancy", "site": ["O", "6c", 0.4916, 0.5084, 0.757]}, "method": {"name": "r²SCAN supercell at one k-point, searched from several starting structures in PBEsol, corrected for its size, and set against HSE06's band edges", "program": "VASP 6.6.1, with our DFT code for the band edges and the permittivity, and pydefect 0.10.1 for the correction", "known_error": "Seven anion vacancies' levels were 0.6 eV from measured ones on average; formation energies were 0.5 eV off for Schottky and Frenkel pairs, nearly all in halides, and a like calculation of neutral oxygen vacancies was 0.8 eV off."}, "notes": ["Charges from +2 to 0 were calculated, in a supercell of 78 atoms whose images lie 10.1 Å apart. There, at one mean-value k-point, away from Γ, VASP relaxed nine defect structures with PBEsol, and then, with r²SCAN, the best at each charge that the defect held. A relaxation stops, often at its first step in the second functional, once it is predicted to gain under 4 meV more in the first or 8 meV in the second, and that gain is counted. One that runs out of steps may have up to 50 meV left. The size correction (after Kumagai and Oba) uses a static permittivity of 27 to 37 by axis. Of three sites it is on the one that is lowest at a charge of +2, by 0.78 and 1.49 eV in PBEsol. Its other charges were started only there, and on another site its levels may differ.", "The remaining notes are on the crystal's structure and ground state.", "The gap in r²SCAN is typically 20 to 30% too narrow, by our tests."], "caution": "Some of these results are doubtful; see the notes after them.", "structure": {"cell": {"a": 6.202, "c": 10.073}, "sites": [["Ba", "2b", "1/3", "2/3", 0], ["Zn", "6c", 0.1728, 0.8272, 0.3207], ["Sc", "2b", "1/3", "2/3", 0.6404], ["Ga", "2a", 0, 0, 0.0717], ["O", "2a", 0, 0, 0.2556], ["O", "6c", 0.1643, 0.8357, 0.5156], ["O", "6c", 0.4916, 0.5084, 0.757]], "relaxed_in": "r²SCAN", "starting_structure": "a calculated one from the Materials Project"}, "values": {"stable_charges": null, "transition_levels": null, "formation_energy_with_fermi_level_at_valence_band_top_eV": null, "formation_energy_with_fermi_level_in_mid_gap_eV": null}, "ground_state": {"method": "r²SCAN", "program": "our DFT code", "energy_above_hull_meV_per_atom": 0, "magnetic_order": "none"}, "notes_on_the_results": {"notes": ["The band edges are HSE06's, by our DFT code, 4.1 eV apart. Aligned by the mean electrostatic potential, HSE06's valence-band top lies 0.86 eV below r²SCAN's, and its conduction-band bottom 0.31 eV above r²SCAN's, whose gap is 2.97 eV with the supercell's settings. Unless it is said below, a deep level stays put while those edges move, so its depth changes by that edge's shift.", "The defect's levels aren't settled, since the perfect crystal itself gains by the distortion that the defect sets off.", "What follows is what came out all the same, and none of it is settled. Started from the distortion around one of the defect's states, the perfect supercell falls by 0.13 eV in PBEsol, and each state's energy may hold a gain of that kind. As the Fermi level rises through the gap, the defect's charge goes from +2 to 0. (+2/0) lies 2.24 eV above the valence-band top and 1.91 eV below the conduction-band bottom. It takes more than one electron at once (negative U), and there the charge +1 lies 0.14 eV higher.", "At a charge of +2, its 2 nearest Zn (at first 1.92 Å away) move about 0.45 Å outwards, and its nearest Sc (at first 2.07 Å away) moves about 0.25 Å outwards. At a charge of 0, its 2 nearest Zn (at first 1.92 Å away) move about 0.3 Å inwards, and its nearest Sc (at first 2.07 Å away) moves about 0.1 Å outwards.", "Formation energy, not settled: 0.53 eV with the Fermi level in mid-gap (−3.62 eV at the valence-band top and 0.86 eV at the conduction-band bottom), under the conditions of growth that favour the defect most, with a chemical potential, counted from the element at 0 K, of −3.28 eV for O, in equilibrium with solid Sc₂O₃ from the Materials Project, solid BaGa₂O₄ (structure by analogy), solid Ba₂ScGaO₅ from our own calculations and solid BaZn₁₃ from the Materials Project. Under the conditions that favour it least, it costs 2.18 eV more. Where the energy is below zero, the defect would form until it had moved the Fermi level.", "At a charge of 0 the defect can capture a hole from the valence-band top, which frees 2.10 eV. Its luminescence isn't settled, since its levels aren't, so these numbers are only for information. The atoms then move, by 5.3 amu^½ Å in mass-weighted distance, and give 1.03 eV to phonons, so the emission peaks at 1.07 eV. Of that relaxation, 0.38 eV is the correction for the cell's size, mostly for the ions' polarisation beyond it. The motion and its forces are only those within the cell. By the forces that set off that motion, the phonons' mean energy is 44 meV, and so the Huang–Rhys factor is 23. That makes the band 0.50 eV wide at half its height in the cold, and 0.60 eV at 300 K. The two states' parabolas cross 0.28 eV up, which is the classical barrier to capture without light. Any error in HSE06's gap passes into these energies. This capture is at the level (+1/0), 2.10 eV above the valence-band top and 2.05 eV below the conduction-band bottom. That isn't among the levels above, since the state at a charge of +1 misses being stable by 0.14 eV where it comes nearest. In that state, with one unpaired electron and 59% of the atoms' spin on two Zn and two O, its 2 nearest Zn (at first 1.92 Å away) move about 0.05 Å inwards, and its nearest Sc (at first 2.07 Å away) moves about 0.2 Å outwards.", "No run was made at a negative charge, since the search stops where PBEsol shows no level of the defect's own for more electrons, so such a state isn't ruled out."]}, "run_times": {"this_property": ["Our DFT code, r²SCAN single point (26 atoms, 48 k-points): 13 s on 4 vCPUs (AMD EPYC).", "Our DFT code, HSE06 single point (26 atoms, 48 k-points): 84 s on 16 vCPUs (AMD EPYC).", "Our DFT code, r²SCAN single point with band energies (26 atoms, 75 k-points, bands at 4 k-points): 12 s on 4 vCPUs (AMD EPYC).", "Our DFT code, r²SCAN DFPT Γ-point phonons, permittivity and Born charges with their ground state (26 atoms, 75 k-points, further k-points of its own for the field's response): 2.0 min on 16 vCPUs (AMD EPYC).", "pydefect, finite-size charge corrections, 10 runs: 2 to 3 s each on 4 vCPUs (AMD EPYC), summing to 23 s.", "Its runs, timed or not, include those on the perfect crystal, and any on an element, but not those behind its hull of competing phases."]}}